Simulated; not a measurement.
{"formula": "CaAu4Ge", "space_group": "Pmma", "property": "Bader charges", "method": {"name": "r²SCAN, with Bader's analysis of the density", "program": "our DFT code", "known_error": "In our tests on over 100 crystals, our DFT code's and VASP's mean charges of an element differed by 0.01 e in the median, and by about 0.3 e at most, in perchlorates, where our DFT code's match a calculation with all the electrons."}, "notes": ["Sites are numbered by element in the order of the structure's list, and are given only where an element's atoms differ by 0.05 e or more.", "A Bader charge is not an oxidation state: in a salt it's usually smaller, and in an alloy it also counts how the atoms share the space.", "Our own script averages the atoms' charges, and gives any maximum of the density on a bond between two like atoms of a non-metal or metalloid to those atoms.", "Electrons between the atoms, as in an electride, count as an atom's unless the density has a maximum there.", "The values leave out spin–orbit coupling."], "structure": {"cell": {"a": 7.547, "b": 4.003, "c": 7.95}, "sites": [["Ca", "2e", 0.25, 0, 0.4017], ["Au", "2a", 0, 0, 0], ["Au", "2f", 0.25, 0.5, 0.1158], ["Au", "4j", 0.0567, 0.5, 0.6671], ["Ge", "2e", 0.25, 0, 0.7908]], "relaxed_in": "r²SCAN", "starting_structure": "a calculated one from the Alexandria database"}, "values": {"mean_charges_e": {"Ca": 1.46, "Au": -0.46, "Ge": 0.38}, "charges_of_unlike_sites_e": {"Au1": -0.3, "Au2": -0.34, "Au3": -0.6}, "mean_basin_volumes_Å3": {"Ca": 13.0, "Au": 22.9, "Ge": 15.3}}, "ground_state": {"method": "r²SCAN", "program": "our DFT code", "energy_above_hull_meV_per_atom": 79, "magnetic_order": "none"}, "run_times": {"this_property": ["Our DFT code, r²SCAN single point with Bader charges (12 atoms, 400 k-points): 20 s on 16 vCPUs (Intel Xeon)."]}}